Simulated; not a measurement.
{"formula": "Mg4Au2Ga", "space_group": "R-3m", "property": "relaxed structure and formation energy", "method": {"name": "r²SCAN", "program": "our DFT code", "known_error": "On alloys and other crystals with few anions or none in our tests, it missed measured formation enthalpies by 0.05 eV per atom and volumes by 1.5% on average. Its competing phases and elements may have used any of our builds. Put on one zero, their energies agreed within 0.13 meV per atom in nine of ten, but about one magnetic run in fifty ended in another state."}, "notes": ["A learned potential took the relaxation's first steps, and DFT finished it. No distortion of lower symmetry was looked for, except any that an order of spins or orbitals brings, so the crystal may be unstable against one.", "The values with spin–orbit coupling rest on a further run, with no atom moved. All the others leave it out. In our tests on six compounds, our DFT code and VASP differed by 0.01 eV per atom on average in the coupling's effect on the formation energy.", "The hull is built from a list of measured and predicted phases of these elements, in the same method. Most of those were relaxed by a learned potential and then loosely by DFT, which in a few left the potential's cell as it was.", "In our tests the cohesive energies of 22 transition metals missed by 0.4 eV per atom on average, and a compound carries its elements' errors in proportion.", "The states at the Fermi level are averaged over about 0.1 eV.", "A label such as Mg1 counts that element's sites, in the structure's order.", "The formation energy is relative to hcp Mg, fcc Au and α-Ga.", "Our list of phases has no other structure of this formula, so none was compared."], "values": {"formation_energy_eV_per_atom": -0.417, "energy_above_hull_meV_per_atom": 34, "cohesive_energy_eV_per_atom": 2.78, "band_gap_eV": 0.0, "states_at_fermi_level_per_eV_per_atom": 0.33, "unenhanced_sommerfeld_coefficient_mJ_per_K2_per_mol_of_atoms": 0.78, "density_g_per_cm3": 6.85, "volume_Å3_per_atom": 19.42, "magnetic_order": "none", "formation_energy_with_spin_orbit_eV_per_atom": -0.433, "band_gap_with_spin_orbit_eV": 0.0, "states_at_fermi_level_with_spin_orbit_per_eV_per_atom": 0.31, "dimensions_of_bonding": 3, "is_polar": false, "nearest_neighbours_Å": {"Mg–Au": 2.72, "Mg–Ga": 2.84}, "neighbours": {"Mg1": "4 Au (1 at 2.72 and 3 at 2.83 Å), 1 Ga at 2.89 Å and 6 Mg (3 at 3.15 and 3 at 3.22 Å)", "Mg2": "4 Au (3 at 2.77 and 1 at 2.92 Å), 3 Ga at 2.84 Å and 3 Mg at 3.22 Å", "Au": "8 Mg at 2.72 to 2.92 Å and 3 Ga at 3.24 Å", "Ga": "8 Mg (6 at 2.84 and 2 at 2.89 Å) and 6 Au at 3.24 Å"}, "lowest_mixture_of_other_formulas": [{"formula": "Mg5Au3", "space_group": "I4/mcm", "share_of_atoms": 0.762, "formation_energy_eV_per_atom": -0.542, "structure_is_from": "Alexandria"}, {"formula": "MgGa2", "space_group": "P6_3/mmc", "share_of_atoms": 0.143, "formation_energy_eV_per_atom": -0.149, "structure_is_from": "the Materials Project"}, {"formula": "MgGa", "space_group": "Cmcm", "share_of_atoms": 0.095, "formation_energy_eV_per_atom": -0.173, "structure_is_by_analogy": true}], "energy_above_that_mixture_meV_per_atom": 34}, "structure": {"cell": {"a": 4.579, "c": 22.456}, "sites": [["Mg", "6c", 0, 0, 0.1287], ["Mg", "6c", 0, 0, 0.38], ["Au", "6c", 0, 0, 0.25], ["Ga", "3a", 0, 0, 0]], "relaxed_in": "r²SCAN", "before_relaxation": {"source": "a calculated one from the Alexandria database", "space_group": "R-3m", "cell": {"a": 4.627, "c": 22.659}, "sites": [["Mg", "6c", 0, 0, 0.1292], ["Mg", "6c", 0, 0, 0.381], ["Au", "6c", 0, 0, 0.2499], ["Ga", "3a", 0, 0, 0]]}}, "notes_on_the_results": {"notes": ["No moments survive from a start with parallel spins."]}, "run_times": {"relaxation_and_ground_state": ["The learned potential PET-MAD, first guess at the structure, which DFT may not use (7 atoms): 18 s on 4 vCPUs (Intel Xeon).", "Our DFT code, r²SCAN single point, 4 runs (7 atoms): from 8 s (256 k-points, light settings) to 13 s (864 k-points) on 4 vCPUs, summing to 40 s.", "Our DFT code, r²SCAN relaxation (7 atoms, 256 k-points, 5 steps): 14 s on 4 vCPUs (Intel Xeon).", "Our DFT code, r²SCAN relaxation (7 atoms, 864 k-points, 6 steps): 14 s on 16 vCPUs (AMD EPYC).", "Our DFT code, r²SCAN single point with band energies (7 atoms, 392 k-points, bands at 154 k-points): 32 s on 4 vCPUs (Intel Xeon).", "Our DFT code, r²SCAN single point with density of states (7 atoms, 196 k-points, 1,568-point k-mesh for the density of states): 11 s on 4 vCPUs (AMD EPYC).", "Our DFT code, r²SCAN+SOC single point with density of states (7 atoms, 196 k-points, 1,568-point k-mesh for the density of states): 16 s on 16 vCPUs (AMD EPYC).", "Together these used 16 vCPU-minutes."]}}